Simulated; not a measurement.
{"formula": "BaSi4O9", "space_group": "P-6c2", "property": "core-level binding energy in X-ray photoemission", "of": {"line": "Ba 3d5/2"}, "method": {"name": "HSE06 without the valence electrons' spin–orbit coupling, with a core electron taken out of one atom in a supercell of 84 atoms, and the valence electrons relaxed (ΔSCF)", "program": "dft", "known_error": "In our tests without moments, this calculation in HSE06 put 15 measured lines of elements past Ti too low by 0.4 to 2.8 eV, and in our runs it put the 3d lines of Ba and Cs about 5 eV below estimates that add r²SCAN's shift to the metal's measured line, so only differences between one element's crystals should be set against measurements."}, "notes": ["The hole leaves the supercell charged. The DFT code adds 0.74 eV for its periodic images, with the electrons' permittivity of 2.7 to 2.8 that it gives in r²SCAN.", "Counted from the valence band's top, an energy tells as much of that top as of the atom's charge, and a spectrum that is counted from the Fermi level would lie higher.", "The energies are the calculation's own, with no measured line to set their scale. In the supercell, the DFT code's search for a lower state of the electrons was off. Satellites, vibrations and surfaces are left out.", "The remaining notes are on the crystal's structure and ground state.", "The gap in r²SCAN is typically 20 to 30% too narrow, by our tests."], "values": {"binding_energy_from_the_valence_band_top_eV": 773.86, "counted_from": "the valence band's top"}, "structure": {"cell": {"a": 6.511, "c": 9.376}, "sites": [["Ba", "2a", 0, 0, 0], ["Si", "2c", "1/3", "2/3", 0], ["Si", "6k", 0.4544, 0.0328, 0.25], ["O", "6k", 0.4024, 0.2567, 0.25], ["O", "12l", 0.1102, 0.4395, 0.107]], "relaxed_in": "r²SCAN", "starting_structure": "a calculated one from the Materials Project"}, "ground_state": {"method": "r²SCAN", "program": "dft", "energy_above_hull_meV_per_atom": 9, "magnetic_order": "none"}, "notes_on_the_results": {"notes": ["The same calculation in plain r²SCAN gives 777.56 eV. Part of that difference is the core's own, and alike in all of the element's crystals."]}, "run_times": {"this_property": ["HSE06 single point (28 atoms, 24 k-points): 26 s on 16 vCPUs (AMD EPYC).", "r²SCAN DFPT permittivity and Born charges with their ground state (28 atoms, 48 k-points, 48-point k-mesh for the density and further k-points of its own for the field's response): 20 s on 16 vCPUs (AMD EPYC).", "pydefect, image-charge correction: 2 s on 4 vCPUs (AMD EPYC).", "HSE06 ΔSCF core-level binding energy from a ground state and a spin-polarised core-hole run (84 atoms, 2×2×2 k-mesh): 12 min on 32 vCPUs (AMD EPYC).", "r²SCAN single point (28 atoms, 24 k-points): 12 s on 4 vCPUs (AMD EPYC).", "r²SCAN ΔSCF core-level binding energy from a ground state and a spin-polarised core-hole run (84 atoms, 2×2×2 k-mesh): 91 s on 16 vCPUs (AMD EPYC).", "Together these used 6.8 vCPU-hours."]}}